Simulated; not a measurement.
{"formula": "Mg2AgZn6", "space_group": "C2/m", "property": "optical response and colour of a metal", "method": {"name": "r²SCAN", "program": "dft", "known_error": "In our tests on 21 metals, its reflectance near 633 nm missed the measured one by 4 percentage points in the median, but by 19 to 28 in copper, TiN and AuAl₂, and in an earlier test by 38 in VN."}, "notes": ["The spectrum is that of independent particles, without local fields or spin–orbit coupling. The free electrons' damping isn't calculated, but taken as 0.1 eV. The transitions between bands are smeared by 0.1 eV, and their lifetimes, which would smooth peaks and dips, are left out.", "A reflectance is a flat surface's at normal incidence, and the colour is that of its mirror reflection in daylight. They and ε are means over polarisations. The film is free-standing and has that mean ε, and the sunlight is AM1.5G. The sphere is far smaller than the wavelength, and a value for a range is a mean over photon energy. The dip is the lowest clear local minimum from 390 to 750 nm, and its place is only rough.", "The lowest plasmon is taken as the first energy at which ε₁ rises through zero with an ε₂ under 2, or under 5 if that zero is sharp. The strongest peak of energy loss can lie far higher. Over 8 eV ε₁ often grazes zero, so the plasmon can be many eV wide, and another zero could have counted. Its energy hasn't been tested against measurement."], "values": {"unscreened_plasma_energy_of_free_electrons_eV": 6.34, "least_unscreened_plasma_energy_over_polarisations_eV": 5.74, "polarisation_of_plasmon_and_onset": "in the direction in which the crystal conducts best", "lowest_plasmon_eV": 11.4, "interband_onset_eV": null, "reflectance_percent": {"450 nm": 78, "550 nm": 71, "633 nm": 70, "650 nm": 71}, "permittivity_at_633_nm": {"ε1": -15, "ε2": 30}, "dip_in_reflectance": {"wavelength_nm": 580, "reflectance_percent": 70}, "interband_ε2": {"0.5 eV": 107, "0.75 eV": 73, "1 eV": 55, "1.25 eV": 40, "1.5 eV": 36, "2 eV": 29, "3 eV": 11, "5 eV": 1.9}, "plasmonic_quality_−ε1/ε2_at_633_nm": 0.5, "colour_CIELAB": {"L*": 88, "a*": 0, "b*": -5, "C*": 5}, "sunlight_absorbed_by_an_opaque_piece_percent": 24, "daylight_through_a_10_nm_film_percent": 12, "width_of_hyperbolic_range_eV": 0.0, "absorption_of_a_small_sphere_in_water_um2_per_um3": {"400 to 700 nm": 8.0, "700 to 1350 nm": 2.9}, "mean_interband_ε2_from_800_to_2500_nm": 59}, "structure": {"cell": {"a": 8.36, "b": 5.145, "c": 6.912, "beta": 100.87}, "sites": [["Mg", "4i", 0.3257, 0, 0.9148], ["Ag", "2a", 0, 0, 0], ["Zn", "4i", 0.2344, 0, 0.4623], ["Zn", "8j", 0.0478, 0.2551, 0.6917]], "relaxed_in": "r²SCAN", "starting_structure": "a calculated one from the Alexandria database"}, "ground_state": {"method": "r²SCAN", "program": "dft", "energy_above_hull_meV_per_atom": 63, "magnetic_order": "none"}, "notes_on_the_results": {"notes": ["The free electrons' plasma energy is 6.34 eV (6.8 at 25° from c, 6.4 along b and 5.7 at 14° from a). The plasmon is given for light polarised in the direction in which the crystal conducts best. With the transitions between bands, the lowest plasmon lies at 11.40 eV, where that polarisation's ε₁ rises through zero and ε₂, with the free electrons' part, is 0.77.", "For light polarised in the direction in which the crystal conducts best, the ε₂ of the transitions between bands is already over 1 at 0.3 eV, the lowest energy that is looked at, so no onset is given. A clear window, in which it stays under 1 just above the plasmon, is looked for only where the plasmon lies under 5 eV.", "At 633 nm, depending on the polarisation, the reflectance runs from 68 to 72%, a contrast of 4 points.", "The absorption of a small sphere of it in water has no strong, clear peak between 0.5 and 5 eV, but rises to 126 μm² per μm³ by 5 eV. The sphere's plasmon needs ε₁ near −3.5 and a small ε₂."]}, "run_times": {"this_property": ["r²SCAN single point with independent-particle optics (9 atoms, 405 k-points, 102 bands, k·p interpolation between the k-points): 2.6 min on 4 vCPUs (AMD EPYC)."]}}